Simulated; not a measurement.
{"material": "amorphous Si₆₄N₂₁H₈O₇ at 2.140 g/cm³", "nominal_atomic_percent": {"H": 8.0, "N": 21.0, "O": 7.0, "Si": 64.0}, "how_its_cells_were_made": "Learned potentials (NEPs) cooled 6 melts of about 107 atoms (starting temperature 3200 to 3700 K) at 7.4 to 30 K/ps, at the stated density. Of several coolings of each, the amorphous one of lowest energy was annealed by the learned potential PET-MAD. The amorphous ones were 6 from NEP89. VASP, in r²SCAN+rVV10 without spin, then relaxed each glass's atoms at 0 K. Springs hindered gas molecules from forming while it was hot, and O from bonding to C or H. The density is an input. So fast a quench leaves far more dangling bonds than a real film has, and the composition may really crystallise or unmix.", "cell": "Number 1 of 6. One cell's values scatter about the glass's.", "atoms_in_the_cell": {"H": 8, "N": 22, "O": 7, "Si": 66}, "structure": {"method": "A learned potential's quench, last relaxed in r²SCAN+rVV10 by our DFT code.", "cubic_cell_side_angstrom": 12.098, "positions_angstrom": {"H": [[0.23, 9.76, 3.9], [8.12, 10.18, 11.16], [7.25, 2.34, 4.21], [11.43, 7.64, 2.8], [7.73, 6.88, 10.39], [7.69, 8.25, 2.0], [7.92, 3.53, 1.53], [11.49, 1.7, 3.59]], "N": [[9.05, 1.57, 9.97], [10.31, 4.55, 1.07], [11.48, 0.6, 9.18], [8.46, 5.82, 2.75], [0.7, 5.94, 4.92], [10.87, 0.98, 6.49], [9.55, 3.43, 3.58], [11.39, 2.81, 11.11], [10.25, 7.57, 9.95], [9.6, 4.93, 10.37], [0.32, 4.0, 3.01], [9.37, 6.99, 0.39], [9.22, 5.5, 7.59], [11.85, 5.67, 8.91], [8.96, 7.24, 5.3], [8.83, 2.95, 6.36], [11.79, 5.88, 11.65], [10.69, 3.19, 8.37], [0.73, 8.29, 10.1], [7.62, 4.81, 5.25], [11.57, 6.71, 2.42], [11.52, 3.47, 5.58]], "O": [[1.21, 10.8, 1.47], [5.08, 8.45, 5.81], [6.65, 7.17, 4.1], [11.64, 0.51, 0.5], [10.74, 10.82, 2.22], [4.61, 8.46, 3.21], [11.5, 10.04, 11.88]], "Si": [[2.18, 1.31, 10.79], [3.65, 8.35, 1.85], [10.73, 11.91, 7.79], [2.49, 6.71, 7.49], [3.08, 3.46, 5.21], [6.13, 6.06, 0.35], [4.75, 6.43, 8.27], [4.87, 4.87, 2.04], [10.49, 2.63, 6.74], [12.01, 9.87, 10.32], [9.13, 6.6, 10.8], [7.25, 10.55, 9.99], [8.03, 4.42, 6.91], [3.8, 9.83, 8.71], [2.27, 8.13, 9.28], [2.57, 10.38, 2.31], [8.28, 3.25, 4.75], [0.93, 11.92, 9.5], [2.96, 4.19, 0.97], [2.44, 3.24, 9.24], [10.31, 4.83, 8.78], [11.82, 6.86, 10.19], [4.13, 0.34, 11.94], [11.74, 12.03, 5.37], [5.76, 1.8, 8.48], [9.2, 7.15, 7.03], [6.06, 4.36, 8.35], [5.0, 10.34, 10.76], [1.33, 2.87, 2.08], [4.23, 0.02, 2.28], [2.74, 6.19, 2.28], [8.01, 6.9, 1.46], [1.11, 7.47, 5.72], [11.22, 3.14, 3.92], [0.85, 4.41, 5.86], [2.29, 11.36, 7.62], [4.09, 5.42, 4.17], [9.58, 8.92, 5.1], [4.89, 8.11, 11.96], [0.63, 5.69, 3.22], [11.23, 8.43, 6.74], [10.79, 4.36, 11.53], [5.13, 7.56, 4.45], [4.03, 2.95, 7.49], [0.36, 1.88, 0.09], [3.75, 6.83, 10.4], [10.83, 6.23, 0.96], [8.19, 10.79, 4.61], [11.79, 11.07, 1.01], [5.83, 4.19, 10.78], [1.13, 4.91, 8.13], [10.2, 9.05, 9.0], [10.62, 2.01, 9.71], [7.8, 9.08, 8.08], [7.94, 6.23, 4.35], [10.39, 10.84, 3.83], [5.72, 1.81, 10.9], [3.51, 4.57, 10.83], [7.63, 0.84, 9.92], [9.04, 4.27, 2.17], [2.79, 1.54, 3.59], [1.97, 11.97, 5.27], [8.76, 10.78, 6.85], [5.47, 8.51, 7.44], [1.65, 9.68, 4.43], [0.23, 10.41, 7.0]]}}, "density": {"method": "It's an input.", "g_per_cm3": 2.14}, "pressure": {"method": "The static pressure at that density, in r²SCAN+rVV10 by our DFT code.", "known_error": "It was within 1.5 GPa of VASP's in 19 films. It depends on the quench, and isn't a prediction of a deposited film's stress.", "gpa": -2.3}, "thermal_conductivity": {"method": "Calculated by the harmonic theory of Allen and Feldman, in r²SCAN+rVV10 without spin, by our plane-wave PAW DFT code. That relaxed the cell's atoms again at its volume, to 0.003 eV/Å, and found its force constants by perturbation theory, at 500 eV and the k-point (¼, ¼, ¼). They were interpolated to 4×4×4 wavevectors, with the long-ranged forces of the Born charges. A mode's diffusivity sums its couplings to the others by the heat flux, and we gave that sum's delta function a Gaussian's standard deviation of 1.2 meV, which is four spacings of the lower half of the modes. The modes have Bose–Einstein statistics, and the structure is frozen at every temperature. Anharmonicity, the long free paths of sound waves, any electrons' heat and a film's interfaces are left out.", "known_error": "It failed its check, and can read far too low. For 17 films of silicon nitride, silicon and carbon at room temperature, it gave a median 0.7 of the measured value, and 0.4 to 1.0 for eight in ten. It told them apart no better than one constant does. Hydrogenated silicon came out at a third of the measured value, and a bulk diamond-like carbon at under a tenth. Three carbon films read 0.8 to 1.5 at room temperature, and 0.4 to 0.9 at 100 K.", "cautions": ["Some of these results are doubtful; see the notes after them."], "at_300_k_w_per_m_k": 0.618, "along_x_y_and_z_at_300_k_w_per_m_k": [0.471, 0.573, 0.81], "by_temperature_w_per_m_k": {"100 K": 0.348, "150 K": 0.47, "200 K": 0.543, "250 K": 0.588, "300 K": 0.618, "400 K": 0.654, "500 K": 0.674, "600 K": 0.685}, "notes_on_the_results": {"cautions": ["In this cell, halving or doubling the Gaussian changes the value at 100 K by 11%."]}}, "dielectric_response": {"method": "Perturbation theory in r²SCAN+rVV10 by our DFT code, on a shifted 2×2×2 mesh, with the ions' part from the harmonic modes at Γ. One soft mode can dominate that part in a cell.", "known_error": "These weren't checked against measurements, and defect levels in a quenched cell's gap can inflate them. In 16 cells the electronic constant was a median 7% above that of a method in VASP, and the static one 11%.", "electronic_dielectric_constant": 9.87, "static_dielectric_constant": 12.7, "mean_born_charges_e": {"H": -0.47, "N": -2.84, "O": -2.43, "Si": 1.26}}, "run_times": ["r²SCAN+rVV10 relaxation, perturbation theory with a field and Allen–Feldman sums in our DFT code (103 atoms): 901 s on 16 vCPUs (AMD EPYC)."]}